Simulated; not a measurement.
{"formula": "Sc2Fe3Si5", "space_group": "P4/mnc", "property": "magnetic ground state among collinear orders", "method": {"name": "r²SCAN", "program": "dft", "known_error": "On metals of V to Ni other than oxides and halides in our tests, it told rightly whether a magnet has a net moment or is an antiferromagnet in 82 of 96, made strong magnets' net moments 14% too large on average, and gave moments to 13 of 22 that have no magnetic order. Its competing phases and elements may have used one too. Put on one zero, their energies agreed within 0.13 meV per atom in nine of ten, but about one magnetic run in fifty ended in another state."}, "notes": ["The moments are spins alone, and a site's is that within a sphere whose radius is about 0.4 of its atom's shortest bond.", "A label such as Fe1 counts that element's sites, in the structure's order."], "caution": "Some of these results are doubtful; see the notes after them.", "structure": {"cell": {"a": 10.092, "c": 5.244}, "sites": [["Sc", "8h", 0.069, 0.2367, 0], ["Fe", "4d", 0, 0.5, 0.25], ["Fe", "8h", 0.3564, 0.623, 0], ["Si", "4e", 0, 0, 0.2492], ["Si", "8g", 0.1775, 0.6775, 0.25], ["Si", "8h", 0.1812, 0.4732, 0]], "relaxed_in": "r²SCAN", "starting_structure": "a calculated one from the Materials Project"}, "values": {"magnetic_order": "antiferromagnetic", "kind_of_order_is_decided_in_this_method": false, "net_moment_μB_per_formula_unit": 0.0, "site_moments_μB": {"Fe1": [0.1, -0.1], "Fe2": [0.43, -0.43]}, "list_of_orders": [{"order": "the ground state's order (spins opposed in all of the Fe2–Fe2 pairs at 2.70 Å and none at 3.82 Å)", "energy_meV_per_magnetic_atom": -2.3}, {"order": "spins opposed in half of the Fe2–Fe2 pairs at 2.70 Å and all at 3.82 Å", "energy_meV_per_magnetic_atom": -1.7}, {"order": "spins opposed in half of the Fe2–Fe2 pairs at 2.70 Å and half at 3.82 Å", "energy_meV_per_magnetic_atom": -1.4}, {"order": "no moments", "energy_meV_per_magnetic_atom": 0}]}, "measured": ["Measurements find no magnetic order (quoted by Samsel-Czekała and Winiarski, arXiv:1409.1866, 2014)."], "ground_state": {"method": "r²SCAN", "program": "dft", "energy_above_hull_meV_per_atom": 0}, "notes_on_the_results": {"notes": ["By their coarse meshes of k-points, the list's energies can be several meV off.", "The magnetic order is undecided, since the lowest states are too close to rank with confidence. One of them has a net moment of 0.3 μB per formula unit, and the values are for another. Spins are opposed in all of the Fe2–Fe2 pairs at 2.70 Å and in none at 3.82 Å. DFT often gives a metal weak moments that the real one lacks, so this one's may not be real.", "This is the lowest state found from 57 collinear starts. The list's distances and energies, per magnetic atom, are from rougher runs with fewer k-points, on the structure relaxed from parallel spins. With the full k-points, and relaxed only where that promised a gain, this state lies 3.9 meV per magnetic atom below parallel spins. Relaxing this order promised next to no gain, so its structure is the one to which the parallel start relaxed. The list leaves out further states, from −1.3 up. The atoms that count as magnetic here are 2/3 of the Fe."]}}